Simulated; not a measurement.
{"formula": "ScMgTl2", "space_group": "P4/mmm", "property": "electric field gradients and quadrupole couplings", "method": {"name": "r²SCAN", "program": "dft", "known_error": "In our tests on 74 crystals, 83 quadrupole couplings of various elements lay typically 10% from the measured ones, and within 25% four times in five, though small ones can be far off."}, "notes": ["The gradients are for atoms at rest. Vzz is the tensor's principal value of largest size. A coupling is the size of eQVzz/h, for the isotope's tabulated quadrupole moment Q (Stone, IAEA, INDC(NDS)-0833, 2021).", "Spin–orbit coupling is left out, which can move the gradients at and beside Tl. In our tests it moved some heavy elements' by next to nothing, and Bi's in Bi₂Se₃ by over half.", "We haven't compared a gradient at Tl with measurement, so the known error doesn't cover it."], "caution": "Some of these results are doubtful; see the notes after them.", "structure": {"cell": {"a": 4.622, "c": 4.268}, "sites": [["Sc", "1a", 0, 0, 0], ["Mg", "1c", 0.5, 0.5, 0], ["Tl", "2e", 0, 0.5, 0.5]], "relaxed_in": "r²SCAN", "starting_structure": "a calculated one from the Alexandria database"}, "values": {"sites": {"Sc": {"Vzz_1e21_V_per_m2": -0.51, "asymmetry": 0.0, "Vzz_axis": "along c", "isotope": "45Sc", "quadrupole_coupling_size_MHz": 2.72, "highest_NQR_line_MHz": 0.583}, "Mg": {"Vzz_1e21_V_per_m2": 0.71, "asymmetry": 0.0, "isotope": "25Mg", "quadrupole_coupling_size_MHz": 3.43, "highest_NQR_line_MHz": 1.03}, "Tl": {"Vzz_1e21_V_per_m2": -27.2, "asymmetry": 0.99}}}, "ground_state": {"method": "r²SCAN", "program": "dft", "energy_above_hull_meV_per_atom": 0, "magnetic_order": "none"}, "notes_on_the_results": {"notes": ["At Mg and Tl, a coarser mesh of k-points may change the gradient by up to a quarter, or by 0.04 × 10²¹ V/m² where it is small.", "Where the asymmetry is near 1, Vzz's sign and axis say little."]}, "run_times": {"this_property": ["r²SCAN single point with electric field gradients (4 atoms, 10,982 k-points): 16 s on 16 vCPUs (Intel Xeon).", "r²SCAN single point with electric field gradients (4 atoms, 4,212 k-points): 17 s on 4 vCPUs (Intel Xeon).", "Together these used 5.4 vCPU-minutes."]}}